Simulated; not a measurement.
{"formula": "Sc3InO", "space_group": "Imma", "property": "electric field gradients and quadrupole couplings", "method": {"name": "r²SCAN", "program": "dft", "known_error": "In our tests on 74 crystals, 83 quadrupole couplings of various elements lay typically 10% from the measured ones, and within 25% four times in five, though small ones can be far off."}, "notes": ["The gradients are for atoms at rest. Vzz is the tensor's principal value of largest size. A coupling is the size of eQVzz/h, for the isotope's tabulated quadrupole moment Q (Stone, IAEA, INDC(NDS)-0833, 2021). A site's number counts its element's sites in the structure's order.", "Spin–orbit coupling is left out, which can move the gradients at and beside In. In our tests it moved some heavy elements' by next to nothing, and Bi's in Bi₂Se₃ by over half."], "caution": "Some of these results are doubtful; see the notes after them.", "structure": {"cell": {"a": 4.383, "b": 4.397, "c": 18.599}, "sites": [["Sc", "4e", 0, 0.25, 0.055], ["Sc", "4e", 0, 0.25, 0.5706], ["Sc", "4e", 0, 0.25, 0.8117], ["In", "4e", 0, 0.25, 0.3163], ["O", "4e", 0, 0.25, 0.9341]], "relaxed_in": "r²SCAN", "starting_structure": "a calculated one from the Alexandria database"}, "values": {"sites": {"Sc1": {"Vzz_1e21_V_per_m2": -1.6, "asymmetry": 0.89, "isotope": "45Sc", "quadrupole_coupling_size_MHz": 8.52, "highest_NQR_line_MHz": 1.67}, "Sc2": {"Vzz_1e21_V_per_m2": -0.95, "asymmetry": 0.88, "isotope": "45Sc", "quadrupole_coupling_size_MHz": 5.06, "highest_NQR_line_MHz": 0.994}, "Sc3": {"Vzz_1e21_V_per_m2": -0.15, "asymmetry": 0.03, "isotope": "45Sc", "quadrupole_coupling_size_MHz": 0.798, "highest_NQR_line_MHz": 0.171}, "In": {"Vzz_1e21_V_per_m2": -8.57, "asymmetry": 0.94, "Vzz_axis": "along b", "isotope": "115In", "quadrupole_coupling_size_MHz": 160, "highest_NQR_line_MHz": 24.7}, "O": {"Vzz_1e21_V_per_m2": 1.43, "asymmetry": 0.53, "isotope": "17O", "quadrupole_coupling_size_MHz": 0.885, "highest_NQR_line_MHz": 0.253}}}, "ground_state": {"method": "r²SCAN", "program": "dft", "energy_above_hull_meV_per_atom": 63, "magnetic_order": "none"}, "notes_on_the_results": {"notes": ["By Löwdin's projections, In's p orbital along the axis of Vzz holds 1.04 electrons, and the two across it 0.89 each on average. These counts move charge from anions to cations, so they compare only between sites with like neighbours, and to about 0.03 electron. In our tests an imbalance of under 0.2 electron followed the gradient poorly.", "At Sc1, Sc2, Sc3 and O, a coarser mesh of k-points may change the gradient by up to a quarter, or by 0.04 × 10²¹ V/m² where it is small.", "Where the asymmetry is near 1, Vzz's sign and axis say little.", "The remaining notes are on the crystal's structure and ground state.", "The crystal lies 63 meV per atom above another structure of this formula, one from OQMD in space group Pm-3m."]}, "run_times": {"this_property": ["r²SCAN single point with electric field gradients, 2 runs (10 atoms): 15 s (1,125 k-points) and 20 s (2,352 k-points) on 16 vCPUs (AMD EPYC).", "r²SCAN single point (10 atoms, 512 k-points): 29 s on 4 vCPUs (AMD EPYC).", "Together these used 11 vCPU-minutes."]}}